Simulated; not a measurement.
{"series": "Guests put into the same voids of amorphous Ta₃₉Al₁₄N₄₇, in which only the guest changes", "guest": "Ta", "host": "amorphous Ta₃₉Al₁₄N₄₇", "what": "One extra Ta atom, put in turn into each cell's roomiest void and the roomiest that lies 4.5 Å or more from that, and the lowest way that was found out of the place in which it comes to rest. That can be the site of a host atom, which it has pushed away. These are single hops, often uphill or with neighbours moving too, and not a path across the film.", "method": "Plane-wave PAW DFT in our DFT code, in neutral cells at the host's own lattice, with a Gaussian smearing of 0.1 eV and no vibrational terms. r²SCAN relaxed the atoms to about 0.025 eV/Å, and ran climbing-image elastic bands to 0.06, at the one k-point (¼, ¼, ¼) and without the program's default test that a top has only one unstable direction. Its energies are single points with a search for lower electronic states, on a shifted 2×2×2 mesh, with a smooth cutoff centred on 510 eV, and are extrapolated to no smearing. PBEsol and RPBE have the same structures, scaled to the host's volume in that functional, with no relaxation or search of their own, so a very low barrier can come out negative. They start from r²SCAN's state, or for a foreign guest from V to Ni afresh, with a moment on it.", "search": "The learned potential PET-MAD-S 1.6 let the guest fall, up to six times, to any lower state that it found within 2 Å or behind a barrier under 0.3 eV. It then pulled it in up to 16 directions until it rested in a well 2 Å or more away, and relaxed up to six of those paths. r²SCAN ran up to four of the lowest. From r²SCAN's start, another learned potential then made bands to up to 32 points around the guest, and r²SCAN ran up to three of the lowest. Where r²SCAN met a lower start, both searches proposed again from there, for up to six rounds in all. r²SCAN's lowest band from the last start that moves the guest 1.8 Å or more is given, with any that ends in a well preferred. In 2 of the voids a like guest's result pointed to a much lower path or site, so its path, or its whole structure with this guest in its place, was tried too, with more rounds from any lower start. ", "definitions": "The solution energy is the cell's with the guest, less the host's and that of an atom of the guest's element. Where the host relaxed to a lower state once the guest was taken out, that state is the reference (host_settled_by_eV). The barrier is the path's top over its start, and the top over the element is the sum of those two. Any settling of the glass along the path counts in its top and end. Where the guest's resting place includes the chief moves of a still lower state, which the same cell reached once a guest was taken out in another run, that one is the reference (host_settled_in_another_run_by_eV). An element's reference is its crystal, relaxed in each functional: body-centred cubic Ta. A rate is (kT/h) exp(−barrier/kT), with that prefactor assumed, for a guest that is already at the start. It ignores the hop back, and so is no rate of diffusion. Neighbours lie within 0.45 Å of the sum of the two covalent radii. Charges and volumes are Bader's, and are null where the program warned of unstable basins at or beside the guest, and for Be, whose charges proved erratic. Moments are Hirshfeld's, and in a host that is otherwise no magnet a small one on the cell alone may be an artefact. atoms_near lists those within 3.6 Å of the guest, by their x, y and z from it in Å. band is at the one k-point, and gives each image's distance of the guest from its start in Å, and its energy in eV. Of the other bands, an unfinished one was usually stopped as too high, so its top is no saddle, and one to no well ends under 0.05 eV below its top. band's_warnings are the program's own codes. estimated_change_at_a_relaxed_volume_eV comes from the pressures and the bulk modulus, and isn't included in any value.", "lab_check": "This missed its check. It rests on three loose measurements of Cu's activation energy, with a mark of 25% on average. The last probably includes the energy of solution, and our mean top over the element is 58% under it. We found no value that we could use for amorphous Ta–N, Ta–Si–N, Ti–Si–N, W–N or a carbide. In 32 scored cases in metallic glasses the same barrier was on average 53% off, and too low in all. So these single hops' barriers and rates shouldn't be taken for those of long-range diffusion. No solution energy was checked.", "known_errors": "Sites differ, so in nitrides and carbides a case's mean solution energy has a standard error of about 0.24 eV (34% of its typical size), and its mean barrier one of 0.23 eV (18%). In other hosts those are 0.16 eV (26%) and 0.18 eV (16%). A missed path leaves a barrier too high, and a missed site leaves a solution energy too high and usually its barrier too low. A settling of the glass that no run exposed counts as binding, and leaves a solution energy too low. The later rounds of the search lowered the first round's top by over 0.1 eV in 161 of 791 voids. In 5% of hops the motion across the top is chiefly the host's, so the barrier of the guest's own step may differ. In 15 cases, a search twice as hard from another seed moved 90 solution energies by a mean of 0.24 eV (31% of their mean size): 22 down and 14 up by over 0.1 eV, and at worst by 2.0. It moved 88 barriers by a mean of 0.29 eV (22% of their mean size): 22 down and 24 up by over 0.1 eV, and at worst by 2.5. It moved those 15 cases' mean barriers by a mean of 0.16 eV (12% of their mean size). Going from the one k-point to the mesh moved 1309 barriers of voids and vacancies by a mean of 0.05 eV (5% of their mean size), and a 3×3×3 mesh then moved 16 voids' barriers by a mean of 0.02 eV (1% of their mean size). VASP's r²SCAN, on the same structures, differed from 23 barriers by a mean of 0.005 eV (0.5% of their mean size). The test of a top's order left 13 voids' barriers unchanged, 12 of them in metallic glasses. Three more, in trial cells of nitrides, gave no comparison, as the repeat found a lower start. No larger cell was tried.", "the_host": {"cells": "3 periodic cells with no surface, chosen from four or five for a low energy and no strong Bragg peak, though so small a cell can be partly ordered or demixed. Learned potentials quenched them from the melt (NEP89, under 1 GPa, at about 500 and 600 K/ps; PET-MAD-S 1.6 at about 200 K/ps), with springs to keep hot anions from pairing. The learned PET-MAD-S 1.6 annealed each briefly and kept whichever of 430 or more local disturbances, swaps of unlike atoms among them, lowered it, and r²SCAN relaxed it to about zero stress. Such a glass can still settle further, and a deposited film can be more porous, less pure or crystalline.", "atoms_in_a_cell": {"Al": 16, "N": 52, "Ta": 44}, "in_r²SCAN_without_spin": {"density_g_cm3": 11.05, "one_cell's_rough_bulk_modulus_GPa": 220, "states_at_the_Fermi_level_per_eV_and_atom": 0.23}}, "over_the_voids": {"solution_energy_eV": {"count": 6, "mean": {"r²SCAN": 1.18, "PBEsol": 0.85, "RPBE": 1.18}, "r²SCAN's_range": [0.69, 1.74], "r²SCAN's_standard_error": 0.21, "methods'_agreement_beyond_0.05_eV": {"on_each_member's_sign": {"agree": 6, "disagree": 0}, "on_each_pair's_order": {"agree": 10, "disagree": 2, "too_close_to_tell": 3}}}, "barrier_eV": {"count": 6, "mean": {"r²SCAN": 1.81, "PBEsol": 1.79, "RPBE": 1.63}, "r²SCAN's_range": [0.84], "r²SCAN's_standard_error": 0.28, "methods'_agreement_beyond_0.05_eV": {"on_each_member's_sign": {"agree": 6, "disagree": 0}, "on_each_pair's_order": {"agree": 14, "disagree": 1}}}, "top_over_the_element_eV": {"count": 6, "mean": {"r²SCAN": 2.99, "PBEsol": 2.64, "RPBE": 2.81}, "r²SCAN's_range": [1.84], "r²SCAN's_standard_error": 0.36, "methods'_agreement_beyond_0.05_eV": {"on_each_member's_sign": {"agree": 6, "disagree": 0}, "on_each_pair's_order": {"agree": 14, "disagree": 0, "too_close_to_tell": 1}}}}, "voids": [{"cell": 1, "took_the_site_of_a_host_atom": "Ta", "solution_energy_eV": {"r²SCAN": 1.61, "PBEsol": 1.3, "RPBE": 1.52}, "barrier_eV": {"r²SCAN": 1.89, "PBEsol": 2.08, "RPBE": 1.66}, "top_over_the_element_eV": {"r²SCAN": 3.51, "PBEsol": 3.38, "RPBE": 3.19}, "end_over_start_eV": {"r²SCAN": 1.02, "PBEsol": 1.27, "RPBE": 0.86}, "log10_of_the_hop's_rate_per_s": {"100 °C": {"r²SCAN": -12.6, "PBEsol": -15.2, "RPBE": -9.6, "spread": 5.6}, "400 °C": {"r²SCAN": -1.0, "PBEsol": -2.4, "RPBE": 0.7, "spread": 3.1}}, "in_r²SCAN": {"start's_distance_from_the_void_Å": 2.8, "at_the_start": {"neighbours": {"N": {"count": 4, "shortest_Å": 2.09, "mean_Å": 2.11}, "Ta": {"count": 9, "shortest_Å": 2.75, "mean_Å": 3.12}}, "charge_e": 1.52, "volume_Å³": 14.4, "moment_μB": 0.0, "atoms_near": "N 1.33 1.44 -0.73; N 1.08 0.37 1.76; N 0.16 -2.12 -0.09; N -1.25 0.85 -1.50; Ta 0.93 -1.82 1.85; Ta -0.14 2.60 -1.44; Ta 2.92 0.27 0.56; Ta -1.87 -2.32 0.77; Ta -2.98 -0.03 -0.89; Ta -2.36 0.10 2.07; Ta 2.10 -2.05 -1.14; Ta -0.15 1.85 2.86; N 0.80 -1.86 -2.82; Al 2.41 1.10 -2.25; Ta -0.66 -2.92 -1.77; N 3.23 -0.33 -1.41"}, "host_atoms_displaced_over_1_Å_at_the_start": {"Ta": 1}, "rise_in_the_cell's_pressure_on_insertion_GPa": 2.93, "estimated_change_at_a_relaxed_volume_eV": {"solution_energy": -0.15, "barrier": -0.09}, "at_the_top": {"neighbours": {"N": {"count": 4, "shortest_Å": 2.03, "mean_Å": 2.24}, "Ta": {"count": 11, "shortest_Å": 2.74, "mean_Å": 3.16}}, "charge_e": 1.29, "volume_Å³": 14.1, "moment_μB": 0.0, "atoms_near": "N 0.84 0.04 -1.85; N 1.38 -1.59 0.61; N 1.40 1.71 0.54; N -1.52 -1.80 -0.77; Ta -1.19 0.38 2.44; Ta -0.79 1.22 -2.47; N -1.20 -1.61 2.06; Ta 0.03 -2.91 -0.20; Ta -0.21 3.03 0.10; Ta -2.68 1.44 0.10; Ta 2.69 -1.20 -0.96; Ta 1.25 -1.18 2.57; Ta 2.23 1.72 -1.39; Ta -2.88 -1.38 0.86; N 0.53 2.76 -1.95"}, "moving_most_across_the_top": "the guest", "at_the_end": {"neighbours": {"N": {"count": 3, "shortest_Å": 1.96, "mean_Å": 2.1}, "Ta": {"count": 10, "shortest_Å": 2.69, "mean_Å": 3.06}}, "charge_e": 0.94, "volume_Å³": 15.6, "moment_μB": 0.0}, "jump_Å": 2.58, "neighbours_left_behind": 7, "other_atoms_that_moved_over_1_Å": ["N 1.9", "Ta 1.3", "N 1.0"], "band": [[0.0, 0.0], [0.5, 0.03], [0.8, 0.18], [0.8, 0.24], [0.9, 0.36], [1.1, 0.82], [1.4, 1.2], [1.5, 1.39], [1.9, 1.83], [2.4, 1.25], [2.6, 0.85]], "other_bands'_tops_eV": ["2.56", "2.56", "2.66", "1.75 (to no well)", "2.57 (unfinished)"], "moved_with_spin": false, "rise_in_the_cell's_pressure_from_start_to_top_GPa": 0.74}}, {"cell": 1, "solution_energy_eV": {"r²SCAN": 1.74, "PBEsol": 1.61, "RPBE": 1.62}, "end_over_start_eV": {"PBEsol": 1.33, "RPBE": 1.54}, "log10_of_the_hop's_rate_per_s": {"100 °C": {"r²SCAN": -22.3, "PBEsol": -20.4, "RPBE": -19.4, "spread": 2.9}, "400 °C": {"r²SCAN": -6.4, "PBEsol": -5.3, "RPBE": -4.8, "spread": 1.6}}, "in_r²SCAN": {"start's_distance_from_the_void_Å": 2.1, "at_the_start": {"neighbours": {"Al": {"count": 5, "shortest_Å": 2.69, "mean_Å": 2.79}, "N": {"count": 5, "shortest_Å": 2.08, "mean_Å": 2.2}, "Ta": {"count": 3, "shortest_Å": 2.8, "mean_Å": 3.14}}, "charge_e": 1.7, "volume_Å³": 13.1, "moment_μB": 0.0}, "host_atoms_displaced_over_1_Å_at_the_start": {"Al": 3, "N": 1}, "rise_in_the_cell's_pressure_on_insertion_GPa": 3.29, "estimated_change_at_a_relaxed_volume_eV": {"solution_energy": -0.19, "barrier": -0.08}, "at_the_top": {"neighbours": {"Al": {"count": 5, "shortest_Å": 2.77, "mean_Å": 2.98}, "N": {"count": 5, "shortest_Å": 1.92, "mean_Å": 2.1}, "Ta": {"count": 3, "shortest_Å": 2.84, "mean_Å": 3.17}}, "charge_e": 2.38, "volume_Å³": 10.9, "moment_μB": 0.0, "atoms_near": "N 1.55 -0.49 1.03; N -1.28 -1.38 0.55; N 0.33 1.92 -0.47; N -0.70 -0.17 -1.92; N -0.75 0.92 2.28; Al -2.43 -0.11 -1.33; Ta 1.86 1.93 0.93; Al -0.08 -2.83 0.31; Al 0.63 -1.22 -2.67; N 0.46 -2.62 -1.47; Al 1.71 1.72 -1.92; Al -1.30 2.79 -0.83; N -2.71 1.60 -0.53; Ta -1.91 -0.83 2.58; Ta 0.97 -0.15 3.20; Al 3.33 -0.54 0.45"}, "moving_most_across_the_top": "the guest", "at_the_end": {"neighbours": {"Al": {"count": 4, "shortest_Å": 2.69, "mean_Å": 2.9}, "N": {"count": 6, "shortest_Å": 2.03, "mean_Å": 2.2}, "Ta": {"count": 4, "shortest_Å": 2.68, "mean_Å": 2.97}}, "charge_e": 2.0, "volume_Å³": 11.2, "moment_μB": 0.0}, "jump_Å": 2.21, "neighbours_left_behind": 6, "other_atoms_that_moved_over_1_Å": ["Al 1.1", "Al 1.1"], "band": [[0.0, 0.0], [0.1, 0.17], [0.1, 0.53], [0.1, 0.66], [0.4, 1.14], [0.8, 1.99], [1.3, 2.62], [1.7, 2.29], [2.0, 2.07], [2.1, 1.97], [2.2, 1.68]], "other_bands'_tops_eV": ["2.80", "2.82", "3.46 (unfinished)"], "proposed_paths_that_gave_no_band": 2, "moved_with_spin": false, "rise_in_the_cell's_pressure_from_start_to_top_GPa": 0.61}}, {"cell": 2, "solution_energy_eV": {"r²SCAN": 0.69, "PBEsol": 0.39, "RPBE": 0.75}, "barrier_eV": {"r²SCAN": 1.15, "PBEsol": 0.95, "RPBE": 0.94}, "top_over_the_element_eV": {"r²SCAN": 1.84, "PBEsol": 1.33, "RPBE": 1.7}, "end_over_start_eV": {"r²SCAN": 0.58, "PBEsol": 0.49, "RPBE": 0.4}, "log10_of_the_hop's_rate_per_s": {"100 °C": {"r²SCAN": -2.6, "PBEsol": 0.1, "RPBE": 0.2, "spread": 2.8}, "400 °C": {"r²SCAN": 4.6, "PBEsol": 6.1, "RPBE": 6.1, "spread": 1.5}}, "host_settled_in_another_run_by_eV": {"r²SCAN": 0.1}, "in_r²SCAN": {"start's_distance_from_the_void_Å": 0.6, "at_the_start": {"neighbours": {"Al": {"count": 2, "shortest_Å": 2.7, "mean_Å": 2.83}, "N": {"count": 5, "shortest_Å": 2.03, "mean_Å": 2.2}, "Ta": {"count": 6, "shortest_Å": 2.74, "mean_Å": 3.04}}, "charge_e": 1.57, "volume_Å³": 13.6, "moment_μB": 0.0, "atoms_near": "N 1.06 1.72 0.17; N 0.41 -1.75 -1.08; N -1.97 -0.80 -0.06; N -0.62 0.59 -2.17; N -1.60 1.65 0.83; Al -1.99 1.49 -1.06; Ta 1.84 -1.94 0.61; Ta -1.98 -0.13 2.09; Ta 1.50 1.23 -2.16; Al -0.11 2.59 1.43; Ta -1.48 -1.48 -2.15; Ta 3.07 0.70 0.31; N 2.40 -0.12 2.23; Al 1.59 -1.64 -2.60; N -0.37 -0.74 3.40; Ta -2.15 -2.77 0.63"}, "host_atoms_displaced_over_1_Å_at_the_start": {"Al": 1}, "rise_in_the_cell's_pressure_on_insertion_GPa": 1.97, "estimated_change_at_a_relaxed_volume_eV": {"solution_energy": 0.01, "barrier": 0.01}, "at_the_top": {"neighbours": {"Al": {"count": 1, "shortest_Å": 3.01, "mean_Å": 3.01}, "N": {"count": 3, "shortest_Å": 2.03, "mean_Å": 2.14}, "Ta": {"count": 11, "shortest_Å": 2.79, "mean_Å": 3.38}}, "charge_e": null, "moment_μB": 0.0, "atoms_near": "N -0.64 0.27 -1.91; N 1.52 -1.58 -0.06; N 0.28 -0.84 2.01; Ta 2.23 -0.34 1.64; Ta -0.81 -1.88 -1.92; N -2.59 1.23 -0.11; Ta -2.77 -0.93 0.35; Ta 0.11 -2.76 1.01; Al 0.96 0.18 -2.85; N 1.81 1.70 2.25; Ta 2.15 2.56 0.33; N -2.00 -2.33 1.62; Ta -1.56 -0.83 3.01; N -1.14 1.19 3.15; N -2.78 -1.38 -1.73; Ta -2.57 0.93 -2.30; N 0.10 3.59 -0.09"}, "moving_most_across_the_top": "the guest", "at_the_end": {"neighbours": {"Al": {"count": 1, "shortest_Å": 2.67, "mean_Å": 2.67}, "N": {"count": 3, "shortest_Å": 2.02, "mean_Å": 2.09}, "Ta": {"count": 9, "shortest_Å": 2.64, "mean_Å": 3.23}}, "charge_e": 1.17, "volume_Å³": 16.3, "moment_μB": 0.0}, "jump_Å": 2.44, "neighbours_left_behind": 7, "other_atoms_that_moved_over_1_Å": ["Ta 1.7", "Al 1.0"], "band": [[0.0, 0.0], [0.5, 0.45], [0.7, 0.59], [1.1, 0.15], [1.1, 0.44], [1.4, 0.29], [1.4, 0.55], [1.4, 0.33], [1.5, 0.09], [2.0], [2.4, 0.65]], "other_bands'_tops_eV": ["1.53", "1.81", "1.57 (to no well)", "2.62 (unfinished)", "2.70 (unfinished)", "3.80 (unfinished)"], "moved_with_spin": false, "rise_in_the_cell's_pressure_from_start_to_top_GPa": -0.58}}, {"cell": 2, "took_the_site_of_a_host_atom": "Ta", "solution_energy_eV": {"r²SCAN": 0.69, "PBEsol": 0.62, "RPBE": 0.78}, "barrier_eV": {"r²SCAN": 2.31, "PBEsol": 2.17, "RPBE": 2.0}, "top_over_the_element_eV": {"r²SCAN": 3.0, "PBEsol": 2.79, "RPBE": 2.78}, "end_over_start_eV": {"r²SCAN": 1.75, "PBEsol": 1.73, "RPBE": 1.42}, "log10_of_the_hop's_rate_per_s": {"100 °C": {"r²SCAN": -18.3, "PBEsol": -16.4, "RPBE": -14.1, "spread": 4.2}, "400 °C": {"r²SCAN": -4.1, "PBEsol": -3.1, "RPBE": -1.8, "spread": 2.3}}, "in_r²SCAN": {"start's_distance_from_the_void_Å": 2.8, "at_the_start": {"neighbours": {"N": {"count": 5, "shortest_Å": 2.0, "mean_Å": 2.16}, "Ta": {"count": 10, "shortest_Å": 2.85, "mean_Å": 3.27}}, "charge_e": 1.97, "volume_Å³": 12.6, "moment_μB": 0.0}, "host_atoms_displaced_over_1_Å_at_the_start": {"Al": 1, "N": 1, "Ta": 1}, "rise_in_the_cell's_pressure_on_insertion_GPa": 1.77, "estimated_change_at_a_relaxed_volume_eV": {"solution_energy": -0.03, "barrier": -0.06}, "at_the_top": {"neighbours": {"Al": {"count": 1, "shortest_Å": 3.06, "mean_Å": 3.06}, "N": {"count": 6, "shortest_Å": 1.95, "mean_Å": 2.2}, "Ta": {"count": 9, "shortest_Å": 2.97, "mean_Å": 3.34}}, "charge_e": null, "moment_μB": 0.0, "atoms_near": "N 1.85 0.26 -0.57; N -0.90 1.32 1.27; N -1.97 -0.39 -0.41; N -0.26 1.91 -1.02; N -0.07 -2.34 0.70; N -0.05 -0.13 -2.53; Ta -2.41 1.67 -0.48; Ta -2.48 -0.03 1.69; Al -1.86 -0.61 -2.36; Ta 1.86 2.29 -0.94; Ta -1.94 -2.41 -0.02; N 2.34 -0.99 2.05; Ta -0.16 3.35 0.66; Ta 2.59 -0.38 -2.41; Ta 3.53 -0.47 0.41"}, "moving_most_across_the_top": "the guest", "at_the_end": {"neighbours": {"Al": {"count": 1, "shortest_Å": 2.88, "mean_Å": 2.88}, "N": {"count": 5, "shortest_Å": 1.88, "mean_Å": 2.03}, "Ta": {"count": 7, "shortest_Å": 2.84, "mean_Å": 3.16}}, "charge_e": null, "moment_μB": 0.0, "cell's_moment_μB": 0.3}, "jump_Å": 1.97, "neighbours_left_behind": 7, "other_atoms_that_moved_over_1_Å": [], "band": [[0.0, 0.0], [0.2, 0.64], [0.6, 2.09], [1.1, 2.38], [1.6, 2.21], [1.8, 2.11], [1.9, 1.55], [1.9, 1.55], [1.9, 1.69], [2.0, 1.68]], "band's_warnings": ["neb_end_point"], "other_bands'_tops_eV": ["3.34 (unfinished)", "3.43 (unfinished)", "7.01 (unfinished)"], "moved_with_spin": false, "rise_in_the_cell's_pressure_from_start_to_top_GPa": 0.91}}, {"cell": 3, "solution_energy_eV": {"r²SCAN": 0.76, "PBEsol": 0.26, "RPBE": 0.82}, "barrier_eV": {"r²SCAN": 2.07, "PBEsol": 2.29, "RPBE": 1.96}, "top_over_the_element_eV": {"r²SCAN": 2.83, "PBEsol": 2.55, "RPBE": 2.78}, "end_over_start_eV": {"r²SCAN": 1.6, "PBEsol": 1.9, "RPBE": 1.47}, "log10_of_the_hop's_rate_per_s": {"100 °C": {"r²SCAN": -15.1, "PBEsol": -18.1, "RPBE": -13.5, "spread": 4.6}, "400 °C": {"r²SCAN": -2.4, "PBEsol": -4.0, "RPBE": -1.5, "spread": 2.5}}, "in_r²SCAN": {"start's_distance_from_the_void_Å": 0.4, "at_the_start": {"neighbours": {"Al": {"count": 1, "shortest_Å": 2.84, "mean_Å": 2.84}, "N": {"count": 6, "shortest_Å": 2.12, "mean_Å": 2.24}, "Ta": {"count": 9, "shortest_Å": 2.76, "mean_Å": 3.12}}, "charge_e": 1.76, "volume_Å³": 12.3, "moment_μB": 0.0}, "host_atoms_displaced_over_1_Å_at_the_start": {"N": 1}, "rise_in_the_cell's_pressure_on_insertion_GPa": 1.61, "estimated_change_at_a_relaxed_volume_eV": {"solution_energy": -0.05, "barrier": 0.0}, "at_the_top": {"neighbours": {"Al": {"count": 1, "shortest_Å": 2.68, "mean_Å": 2.68}, "N": {"count": 4, "shortest_Å": 2.05, "mean_Å": 2.28}, "Ta": {"count": 9, "shortest_Å": 2.7, "mean_Å": 3.18}}, "charge_e": 1.17, "volume_Å³": 15.6, "moment_μB": 0.0}, "moving_most_across_the_top": "the guest", "at_the_end": {"neighbours": {"Al": {"count": 1, "shortest_Å": 2.55, "mean_Å": 2.55}, "N": {"count": 3, "shortest_Å": 2.12, "mean_Å": 2.2}, "Ta": {"count": 9, "shortest_Å": 2.6, "mean_Å": 3.08}}, "charge_e": 0.89, "volume_Å³": 15.7, "moment_μB": 0.0}, "jump_Å": 2.77, "neighbours_left_behind": 10, "other_atoms_that_moved_over_1_Å": ["N 1.7", "Ta 1.2", "N 1.0"], "band": [[0.0, 0.0], [0.1, 0.27], [0.3, 0.64], [0.8, 0.91], [1.6, 2.08], [2.4, 1.88], [2.8, 1.58]], "other_bands'_tops_eV": ["2.85", "2.62 (unfinished)", "3.86 (unfinished)", "3.87 (unfinished)", "3.92 (unfinished)"], "moved_with_spin": false, "rise_in_the_cell's_pressure_from_start_to_top_GPa": 0.05}}, {"cell": 3, "solution_energy_eV": {"r²SCAN": 1.56, "PBEsol": 0.92, "RPBE": 1.57}, "barrier_eV": {"r²SCAN": 0.84, "PBEsol": 0.79, "RPBE": 0.83}, "top_over_the_element_eV": {"r²SCAN": 2.4, "PBEsol": 1.71, "RPBE": 2.4}, "end_over_start_eV": {"r²SCAN": -0.16, "PBEsol": -0.18, "RPBE": -0.23}, "log10_of_the_hop's_rate_per_s": {"100 °C": {"r²SCAN": 1.6, "PBEsol": 2.2, "RPBE": 1.6, "spread": 0.6}, "400 °C": {"r²SCAN": 6.9, "PBEsol": 7.2, "RPBE": 6.9, "spread": 0.3}}, "in_r²SCAN": {"start's_distance_from_the_void_Å": 0.4, "at_the_start": {"neighbours": {"Al": {"count": 3, "shortest_Å": 2.83, "mean_Å": 2.99}, "N": {"count": 5, "shortest_Å": 2.13, "mean_Å": 2.32}, "Ta": {"count": 8, "shortest_Å": 2.66, "mean_Å": 3.15}}, "charge_e": null, "moment_μB": 0.0, "atoms_near": "N -0.04 0.86 -1.95; N 2.21 -0.21 -0.06; N 0.59 0.32 2.16; N -0.58 -1.86 1.37; N -1.28 2.24 0.07; Ta 1.61 -1.48 1.51; Al -1.89 1.39 -1.58; Al -1.84 -1.97 -1.11; Ta 2.15 0.87 -1.82; Ta 2.19 1.47 1.35; Ta -1.46 -0.44 2.55; N -2.75 -0.24 -1.35; Ta 0.02 -1.14 -2.95; Al 0.34 -3.20 -0.39; Ta 0.28 3.10 -1.31; N -3.11 0.14 1.47; Ta 2.66 -2.05 -1.12"}, "host_atoms_displaced_over_1_Å_at_the_start": {}, "rise_in_the_cell's_pressure_on_insertion_GPa": 0.55, "estimated_change_at_a_relaxed_volume_eV": {"solution_energy": -0.01, "barrier": 0.0}, "at_the_top": {"neighbours": {"Al": {"count": 3, "shortest_Å": 2.71, "mean_Å": 2.89}, "N": {"count": 6, "shortest_Å": 2.22, "mean_Å": 2.43}, "Ta": {"count": 8, "shortest_Å": 2.77, "mean_Å": 3.3}}, "charge_e": 1.44, "volume_Å³": 14.3, "moment_μB": 0.0}, "moving_most_across_the_top": "the guest", "at_the_end": {"neighbours": {"Al": {"count": 4, "shortest_Å": 2.71, "mean_Å": 3.08}, "N": {"count": 4, "shortest_Å": 2.04, "mean_Å": 2.08}, "Ta": {"count": 7, "shortest_Å": 2.88, "mean_Å": 3.25}}, "charge_e": 1.58, "volume_Å³": 14.5, "moment_μB": 0.0}, "jump_Å": 2.33, "neighbours_left_behind": 10, "other_atoms_that_moved_over_1_Å": ["Al 2.4"], "band": [[0.0, 0.0], [0.6, 0.9], [1.1, 0.49], [1.2, 0.13], [1.2, 0.2], [1.3, 0.63], [1.5, 0.69], [1.6, 0.38], [1.8, -0.13], [2.1, 0.1], [2.3, -0.12]], "band's_warnings": ["neb_end_point"], "other_bands'_tops_eV": ["1.26 (unfinished)", "1.50 (unfinished)", "2.99 (unfinished)", "3.20 (unfinished)", "3.73 (unfinished)"], "moved_with_spin": false, "rise_in_the_cell's_pressure_from_start_to_top_GPa": -0.72}}], "run_times": ["a search for paths on the learned potential PET-MAD-S 1.6 (113 atoms): 4,129 s on 16 vCPUs (AMD EPYC).", "r²SCAN relaxations and elastic bands in our DFT code, for a guest in a void, 24 runs (113 atoms): 28 to 176 s each on one H100.", "searches for saddles and their ends with a learned potential, and not DFT, 10 runs (113 atoms): 56 to 156 s each on one shared H100.", "a search for paths on the learned potential PET-MAD-S 1.6, 6 runs (113 atoms): 891 to 2,280 s each on 4 vCPUs (AMD EPYC, Intel Xeon).", "searches for lower electronic states, and single points in r²SCAN, PBEsol and RPBE, in our DFT code, 6 runs (113 atoms): 105 to 133 s each on one H100.", "r²SCAN relaxation of an element's crystal in our DFT code (1 atoms): 11 s on 8 vCPUs (AMD EPYC).", "PBEsol relaxation of an element's crystal in our DFT code (1 atoms): 8 s on 8 vCPUs (AMD EPYC).", "RPBE relaxation of an element's crystal in our DFT code (1 atoms): 9 s on 8 vCPUs (AMD EPYC).", "searches for lower electronic states, and single points in r²SCAN, PBEsol and RPBE, in our DFT code, 3 runs (112 atoms): 40 to 44 s each on one H200."]}